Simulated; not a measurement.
{"formula": "TiTa6Ru5", "space_group": "Cmmm", "property": "relaxed structure and formation energy", "method": {"name": "r²SCAN", "program": "our DFT code", "known_error": "On alloys and other crystals with few anions or none in our tests, it missed measured formation enthalpies by 0.05 eV per atom and volumes by 1.5% on average. Its competing phases and elements may have used any of our builds. Put on one zero, their energies agreed within 0.13 meV per atom in nine of ten, but about one magnetic run in fifty ended in another state."}, "notes": ["A learned potential took the relaxation's first steps, and DFT finished it. No distortion of lower symmetry was looked for, except any that an order of spins or orbitals brings, so the crystal may be unstable against one.", "The values with spin–orbit coupling rest on a further run, with no atom moved. All the others leave it out. In our tests on six compounds, our DFT code and VASP differed by 0.01 eV per atom on average in the coupling's effect on the formation energy.", "The hull is built from a list of measured and predicted phases of these elements, in the same method. Most of those were relaxed by a learned potential and then loosely by DFT, which in a few left the potential's cell as it was.", "In our tests the cohesive energies of 22 transition metals missed by 0.4 eV per atom on average, and a compound carries its elements' errors in proportion.", "The states at the Fermi level are averaged over about 0.1 eV.", "A label such as Ta1 counts that element's sites, in the structure's order.", "The formation energy is relative to ω-Ti (lower in r²SCAN than its usual form), bcc Ta and hcp Ru.", "Our list of phases has no other structure of this formula, so none was compared."], "structure": {"cell": {"a": 4.451, "b": 13.415, "c": 6.34}, "sites": [["Ti", "2a", 0, 0, 0], ["Ta", "4l", 0, 0.5, 0.2487], ["Ta", "8n", 0, 0.1647, 0.2477], ["Ru", "2d", 0, 0, 0.5], ["Ru", "4i", 0, 0.3306, 0], ["Ru", "4j", 0, 0.332, 0.5]], "relaxed_in": "r²SCAN", "before_relaxation": {"source": "a calculated one from the Alexandria database", "space_group": "Cmmm", "cell": {"a": 4.462, "b": 13.455, "c": 6.424}, "sites": [["Ti", "2a", 0, 0, 0], ["Ta", "4l", 0, 0.5, 0.2484], ["Ta", "8n", 0, 0.1651, 0.2478], ["Ru", "2d", 0, 0, 0.5], ["Ru", "4i", 0, 0.3308, 0], ["Ru", "4j", 0, 0.3322, 0.5]]}}, "values": {"formation_energy_eV_per_atom": -0.361, "energy_above_hull_meV_per_atom": 99, "cohesive_energy_eV_per_atom": 7.35, "band_gap_eV": 0.0, "states_at_fermi_level_per_eV_per_atom": 0.66, "unenhanced_sommerfeld_coefficient_mJ_per_K2_per_mol_of_atoms": 1.55, "density_g_per_cm3": 14.38, "volume_Å3_per_atom": 15.77, "magnetic_order": "none", "formation_energy_with_spin_orbit_eV_per_atom": -0.371, "band_gap_with_spin_orbit_eV": 0.0, "states_at_fermi_level_with_spin_orbit_per_eV_per_atom": 0.65, "dimensions_of_bonding": 3, "is_polar": false, "nearest_neighbours_Å": {"Ti–Ta": 2.71, "Ta–Ru": 2.72}, "neighbours": {"Ti": "8 Ta (4 at 2.71 and 4 at 2.73 Å) and 6 Ru (2 at 3.17 and 4 at 3.18 Å)", "Ta1": "2 Ti at 2.73 Å, 6 Ru (2 at 2.74, 2 at 2.76 and 2 at 2.77 Å) and 6 Ta (4 at 3.14, 1 at 3.15 and 1 at 3.19 Å)", "Ta2": "1 Ti at 2.71 Å, 7 Ru at 2.72 to 2.76 Å and 6 Ta (3 at 3.14, 2 at 3.19 and 1 at 3.20 Å)", "Ru1": "8 Ta (4 at 2.73 and 4 at 2.74 Å), 4 Ru at 3.17 Å and 2 Ti at 3.17 Å", "Ru2": "8 Ta (6 at 2.72 and 2 at 2.77 Å), 4 Ru (2 at 3.10 and 2 at 3.17 Å) and 2 Ti at 3.18 Å", "Ru3": "8 Ta (4 at 2.74 and 4 at 2.76 Å) and 6 Ru (2 at 3.13 and 4 at 3.17 Å)"}, "lowest_mixture_of_other_formulas": [{"formula": "TaRu", "space_group": "P2/m", "share_of_atoms": 0.467, "formation_energy_eV_per_atom": -0.429, "structure_is_from": "our own calculations"}, {"formula": "Ta3Ru", "space_group": "P4/mmm", "share_of_atoms": 0.333, "formation_energy_eV_per_atom": -0.313, "structure_is_from": "Alexandria"}, {"formula": "Ti5TaRu6", "space_group": "Immm", "share_of_atoms": 0.2, "formation_energy_eV_per_atom": -0.778, "structure_is_from": "Alexandria"}], "energy_above_that_mixture_meV_per_atom": 99}, "notes_on_the_results": {"notes": ["No lower state came from starting with parallel or opposed spins."]}, "run_times": {"relaxation_and_ground_state": ["The learned potential PET-MAD, first guess at the structure, which DFT may not use (12 atoms): 10 s on 4 vCPUs (AMD EPYC).", "Our DFT code, r²SCAN single point, 8 runs (12 atoms): from 20 s (162 k-points, light settings) to 75 s (162 k-points, spin-polarised, light settings) on 4 vCPUs (Intel Xeon), summing to 5.1 min.", "Our DFT code, r²SCAN single point, 5 runs: from 6 s (12 atoms, 480 k-points) to 84 s (24 atoms, 100 k-points, spin-polarised, light settings) on 16 vCPUs, summing to 3.1 min.", "Our DFT code, r²SCAN relaxation, 2 runs (12 atoms): 7 s (192 k-points, 5 steps) and 17 s (480 k-points, 4 steps) on 16 vCPUs (Intel Xeon).", "Our DFT code, r²SCAN single point with band energies (12 atoms, 216 k-points, bands at 214 k-points): 23 s on 16 vCPUs (Intel Xeon).", "Our DFT code, r²SCAN single point with density of states (12 atoms, 135 k-points, 1,080-point k-mesh for the density of states): 6 s on 16 vCPUs (AMD EPYC).", "Our DFT code, r²SCAN+SOC single point with density of states (12 atoms, 135 k-points, 1,080-point k-mesh for the density of states): 55 s on 16 vCPUs (Intel Xeon).", "Together these used 99 vCPU-minutes."]}}